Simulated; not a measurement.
{"formula": "NH4Zn4(NH3)(PO4)3", "space_group": "P-1", "property": "elastic stiffness", "method": {"name": "r²SCAN, from the stresses under strains of about 1% with the atoms relaxed, at 0 K", "program": "dft", "known_error": "In our tests of r²SCAN on semiconductors and insulators without moments, the bulk modulus was typically 6% from the measured one (167 crystals), and the shear modulus 4%, mostly too high (57)."}, "notes": ["The constants are the independent ones, in Voigt's notation, with x along a and y in the plane of a and b.", "The first three moduli are a polycrystal's, as Hill's means of Reuss's and Voigt's bounds, and they give the sound speeds and the Debye temperature. The hydrostatic bulk modulus is a single crystal's, in the limit of zero pressure. The minimum conductivity is Cahill's estimate of what vibrations alone would carry in the same solid fully disordered, at high temperature, and isn't the crystal's.", "An elastically stable crystal can still have unstable vibrations.", "The remaining notes are on the crystal's structure and ground state.", "The gap in r²SCAN is typically 20 to 30% too narrow, by our tests."], "values": {"bulk_modulus_GPa": 35.5, "shear_modulus_GPa": 19.4, "young_modulus_GPa": 49.2, "poisson_ratio": 0.27, "elastically_stable": true, "elastic_constants_GPa": {"C11": 78.1, "C12": 22.8, "C13": 23.3, "C22": 49.9, "C23": 20.4, "C33": 66.1, "C44": 20.7, "C55": 23.1, "C66": 14.5, "C14": 2.6, "C15": -0.1, "C16": 2.3, "C24": -0.7, "C25": 3.5, "C26": 1.9, "C34": -6.5, "C35": -1.6, "C36": -1.7, "C45": 0.3, "C46": 0.4, "C56": 2.3}, "density_g_per_cm3": 3.11, "hydrostatic_bulk_modulus_GPa": 34.7, "bulk_modulus_bounds_GPa": [34.7, 36.3], "shear_modulus_bounds_GPa": [18.6, 20.2], "universal_anisotropy_index": 0.46, "bulk_over_shear_modulus": 1.83, "young_moduli_along_x_y_z_GPa": [63.0, 39.3, 51.9], "linear_compressibilities_along_x_y_z_per_TPa": [6.08, 13.8, 8.9], "longitudinal_sound_speed_km_per_s": 4.44, "transverse_sound_speed_km_per_s": 2.5, "mean_sound_speed_km_per_s": 2.78, "debye_temperature_K": 371, "minimum_lattice_thermal_conductivity_W_per_m_K": 1.1}, "structure": {"cell": {"a": 5.18, "b": 7.979, "c": 15.908, "alpha": 94.11, "beta": 92.96, "gamma": 108.45}, "sites": [["Zn", "2i", 0.091, 0.4248, 0.1147], ["Zn", "2i", 0.1771, 1.0048, 0.892], ["Zn", "2i", 0.2145, 0.8348, 0.5401], ["Zn", "2i", 0.3852, 0.3643, 0.3702], ["P", "2i", 0.1788, 0.7581, 0.7267], ["P", "2i", 0.2141, 0.7974, 0.0516], ["P", "2i", 0.3696, 0.2421, 0.5621], ["O", "2i", 0.0164, 0.736, 0.6381], ["O", "2i", 0.0128, 0.6298, 0.081], ["O", "2i", 0.0333, 0.5966, 0.7727], ["O", "2i", 0.0637, 0.2096, 0.549], ["O", "2i", 0.15, 0.7939, 0.9539], ["O", "2i", 0.1769, 0.9632, 0.0967], ["O", "2i", 0.1804, 0.9338, 0.7732], ["O", "2i", 0.431, 0.0726, 0.585], ["O", "2i", 0.4725, 0.7654, 0.7123], ["O", "2i", 0.4884, 0.7087, 0.5221], ["O", "2i", 0.5014, 0.3859, 0.6337], ["O", "2i", 0.5087, 0.797, 0.0672], ["N", "2i", 0.171, 0.8496, 0.2783], ["N", "2i", 0.4551, 0.4005, 0.1104], ["H", "2i", 0.023, 0.9089, 0.2841], ["H", "2i", 0.0862, 0.7145, 0.2698], ["H", "2i", 0.2713, 0.8971, 0.2269], ["H", "2i", 0.3087, 0.8835, 0.3315], ["H", "2i", 0.3963, 0.4856, 0.9003], ["H", "2i", 0.4542, 0.3058, 0.0638], ["H", "2i", 0.4887, 0.6394, 0.834]], "relaxed_in": "r²SCAN", "starting_structure": "a calculated one from the Materials Project"}, "ground_state": {"method": "r²SCAN", "program": "dft", "energy_above_hull_meV_per_atom": 0, "magnetic_order": "none"}, "run_times": {"this_property": ["r²SCAN relaxation in a fixed cell for the elastic constants, 6 runs (56 atoms, 36 k-points): from 17 s (1 step) to 75 s (8 steps) on 16 vCPUs (AMD EPYC), summing to 5.5 min.", "r²SCAN relaxation in a fixed cell for the elastic constants, 7 runs (56 atoms, 36 k-points): from 5 s (7 steps) to 6 s (8 steps) on one H100 GPU, summing to 38 s.", "Together these used 88 vCPU-minutes and 38 s of an H100."]}}